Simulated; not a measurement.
{"formula": "Li5AsS4Br2", "space_group": "Amm2", "property": "orbital make-up of the electronic states", "method": {"name": "r²SCAN, with Löwdin's projections of the states", "program": "our DFT code", "known_error": "In our tests on 61 crystals, our DFT code and VASP agreed within 0.05 eV on a centre and 1 point on a share nine times in ten, but another choice of orbitals often changes a share by 10 to 60% of itself, and typically moves a centre by 0.1 eV, or by 0.3 for an early metal's d and 0.7 for a metal's p."}, "notes": ["Our DFT code projects the states on free atoms' orbitals, made orthogonal by Löwdin's method, and our own script averages over energy, so counts and shares are approximate.", "A shell's centre is the mean energy of the middle 80% of its filled states, over all its element's atoms, and its marks are the means around their 10% and 90% points. Its count includes its share of the bonds, so a formally empty shell has one too.", "Energies are from the valence-band top, and states are counted down to −17 eV. A shell may have gaps between its marks, so its centre is a mean and needn't be a level. Weight in a distant band can pull a mark far out, and the centre too.", "The shares of the highest filled and the lowest empty state are means over any states that are degenerate with them. Those within 0.3 eV can differ, since a flatter band nearby can outweigh that state.", "The rest of the states lies in shells that aren't named, such as most elements' outer s, or in no orbital, as between the atoms. Most metals' empty p shells aren't projected on, so their neighbours' counts and shares take in part of that weight.", "These states are calculated without spin–orbit coupling, which would split Br 4p.", "The remaining notes are on the crystal's structure and ground state.", "The gap in r²SCAN is typically 20 to 30% too narrow, by our tests."], "values": {"filled_shells": {"As 4s": {"electrons_per_atom": 1.4, "centre_eV": -12.47, "lower_mark_eV": -14.9, "upper_mark_eV": -8.0}, "As 4p": {"electrons_per_atom": 2.7, "centre_eV": null, "lower_mark_eV": null, "upper_mark_eV": -3.6}, "S 3p": {"electrons_per_atom": 4.8, "centre_eV": -1.64, "lower_mark_eV": null, "upper_mark_eV": -0.4}, "Br 4p": {"electrons_per_atom": 5.7, "centre_eV": -1.65, "lower_mark_eV": -2.7, "upper_mark_eV": -0.4}}, "shares_within_0.3_eV_of_the_valence_band_top_percent": {"S 3p": 74, "Br 4p": 24, "the rest": 2}, "shares_within_0.3_eV_of_the_conduction_band_bottom_percent": {"S 3p": 62, "As 4s": 26, "Br 4p": 1, "As 4p": 1, "the rest": 10}, "shares_of_the_highest_filled_state_percent": {"S 3p": 95, "Br 4p": 3, "the rest": 1}, "shares_of_the_lowest_empty_state_percent": {"S 3p": 63, "As 4s": 26, "Br 4p": 1, "the rest": 10}}, "structure": {"cell": {"a": 7.452, "b": 10.695, "c": 6.162}, "sites": [["Li", "2a", 0, 0, 0], ["Li", "8f", 0.2653, 0.1888, 0.48], ["As", "2b", 0.5, 0, 0.0268], ["S", "4c", 0.265, 0, 0.2372], ["S", "4e", 0.5, 0.166, 0.8193], ["Br", "4d", 0, 0.1729, 0.7343]], "relaxed_in": "r²SCAN", "starting_structure": "a calculated one, made by putting other elements into a structure from the Materials Project or the Crystallography Open Database and relaxing it with the learned potential PET-OMat"}, "ground_state": {"method": "r²SCAN", "program": "our DFT code", "energy_above_hull_meV_per_atom": 24, "magnetic_order": "none"}, "notes_on_the_results": {"notes": ["Part of As 4p lies far down, among the s bands, which pull its lower mark down to −12.0 eV, and can pull its centre too, which comes out at −6.31 eV, so neither is given as a value.", "Part of S 3p lies far down, among the s bands, which pull its lower mark down to −4.5 eV, so that isn't given as a value."]}, "run_times": {"this_property": ["Our DFT code, r²SCAN single point with density of states (12 atoms, 100 k-points, 968-point k-mesh for the density of states): 17 s on 16 vCPUs (AMD EPYC)."]}}